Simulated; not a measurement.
{"formula": "TiMnRuSn", "space_group": "I-4m2", "property": "magnetic ground state among collinear orders", "method": {"name": "r²SCAN", "program": "dft", "known_error": "On insulators without a U in our tests, it told rightly whether a magnet has a net moment or is an antiferromagnet in 124 of 135, missed measured ordered moments by 0.4 μB on average, and gave an order to 9 of 22 that really have none. Its competing phases and elements may have used any of our builds. Put on one zero, their energies agreed within 0.13 meV per atom in nine of ten, but about one magnetic run in fifty ended in another state."}, "notes": ["The moments are spins alone, and a site's is that within a sphere whose radius is about 0.4 of its atom's shortest bond.", "The values with spin–orbit coupling rest on a further run, with no atom moved and the spins started along c. All the others leave it out."], "caution": "Some of these results are doubtful; see the notes after them.", "structure": {"cell": {"a": 4.564, "c": 6.072}, "sites": [["Ti", "2a", 0, 0, 0], ["Mn", "2c", 0, 0.5, 0.25], ["Ru", "2d", 0, 0.5, 0.75], ["Sn", "2b", 0, 0, 0.5]], "relaxed_in": "r²SCAN", "starting_structure": "a calculated one from the Open Quantum Materials Database"}, "values": {"magnetic_order": "antiferromagnetic", "kind_of_order_is_decided_in_this_method": true, "net_moment_μB_per_formula_unit": 0.0, "site_moments_μB": {"Mn": [3.7, -3.7]}, "with_spin_orbit": {"sizes_of_spin_moments_μB": {"Mn": 3.7}}, "without_it_on_the_same_k_points": {"sizes_of_spin_moments_μB": {"Mn": 3.7}}, "list_of_orders": [{"order": "the ground state's order (spins opposed in 2/3 of the Mn–Mn pairs at 4.48 Å and 1/3 at 6.34 Å)", "energy_meV_per_magnetic_atom": -152}, {"order": "spins opposed in 2/3 of the Mn–Mn pairs at 4.48 Å and none at 6.34 Å", "energy_meV_per_magnetic_atom": -152}, {"order": "spins opposed in half of the Mn–Mn pairs at 4.48 Å and all at 6.34 Å", "energy_meV_per_magnetic_atom": -96}, {"order": "parallel spins on Mn with Ti opposed", "energy_meV_per_magnetic_atom": 0}]}, "ground_state": {"method": "r²SCAN", "program": "dft", "energy_above_hull_meV_per_atom": 78}, "notes_on_the_results": {"notes": ["By their coarse meshes of k-points, the list's energies can be several meV off.", "The crystal's relaxation began in space group F-43m with 4 atoms in the primitive cell, and didn't keep that symmetry.", "Spins are opposed in half of the Mn–Mn pairs at 4.43 Å and in all at 4.56 Å. The spins form (111) layers 1.4 Å apart, two up and two down. In the usual cubic axes of the undistorted crystal, they are (210) layers.", "This is the lowest state found from five collinear starts. The list's distances and energies, per Mn, are from rougher runs with fewer k-points, on the structure relaxed from parallel spins. With the two compared states relaxed and with the full k-points, this state lies 184 meV per Mn below the state whose large Mn spins are parallel.", "Calculated moments can open a gap as narrow as this crystal's in one that is really a metal, as r²SCAN's do in TaSe₂, though a real gap may also be wider."]}}